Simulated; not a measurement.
{"formula": "C5H3ClCuNS", "space_group": "P2_1/c", "property": "one free layer's structure and bands, and the energy to peel it off the crystal", "method": {"name": "r²SCAN+rVV10, with HSE06 for the gap that is marked so", "program": "dft", "known_error": "In our tests its exfoliation energies lay within the wide scatter of measurements for three crystals and 35% under the one measurement for a fourth, the gaps of 11 monolayers were on average a fifth narrower than tunnelling spectra give on a substrate (which itself narrows them), and the ionisation energies of three dichalcogenides were within 0.15 eV of the usual values on a substrate, so that with the narrow gaps their affinities came out 0.4 to 0.6 eV too large, while wide-gap BN's ionisation energy was 1.5 eV too small. Those tests were all without HSE06."}, "notes": ["X lies along the layer's a, and Y along its b.", "The layer's values leave out spin–orbit coupling.", "The shortest contact between the crystal's layers is H–Cl.", "The layer was relaxed with about 14 Å of vacuum between its images, keeping its symmetry, and wasn't tested for distortions or unstable vibrations. Its cell is converged to about 0.3% by its stress, with any steps made between relaxations in fixed cells.", "The space group and the ground state are the bulk crystal's, as are the sizes of the errors in the later notes, though their warnings about the method hold for the layer too.", "The remaining notes are on the crystal's structure and ground state.", "r²SCAN+rVV10 puts Cu's and Ag's filled d levels too high, so such a compound's gap is typically 0.6 to 1.1 eV too narrow, and can close."], "caution": "Some of these results are doubtful; see the notes after them.", "values": {"exfoliation_energy_meV_per_Å2": 16.2, "exfoliation_energy_meV_per_atom": 14, "layer_band_gap_eV": 1.44, "layer_gap_is_direct": null, "layer_least_direct_gap_eV": 1.47, "layer_least_direct_gap_at": "a point 0.5 of the way from Γ to X", "layer_band_gap_hse06_eV": 2.31, "layer_ionisation_energy_eV": 3.92, "layer_electron_affinity_eV": 2.48, "layer_magnetic_order": "none", "layer_thickness_between_outermost_nuclei_Å": 11.57, "layer_strain_when_freed_percent": {"least": -0.4, "greatest": 0.2}, "layer_spacing_in_the_crystal_Å": 13.37, "shortest_contact_between_layers_Å": 2.82}, "structure": {"free_layer": {"layer_group_in_its_standard_setting": "p2_1/b11", "cell": {"a": 5.832, "b": 7.243, "gamma": 90.0}, "columns": ["element", "x", "y", "height_Å"], "atoms": [["Cu", 0.1971, 0.9277, -0.329], ["Cu", 0.3029, 0.4277, -0.329], ["Cu", 0.6971, 0.5723, 0.329], ["Cu", 0.8029, 0.0723, 0.329], ["C", 0.5822, 0.2399, -4.55], ["C", 0.9178, 0.7399, -4.55], ["C", 0.1363, 0.816, -4.427], ["C", 0.3637, 0.316, -4.427], ["C", 0.7227, 0.2411, -3.44], ["C", 0.7773, 0.7411, -3.44], ["C", 0.2079, 0.8836, -3.204], ["C", 0.2921, 0.3836, -3.204], ["C", 0.6467, 0.3193, -2.236], ["C", 0.8533, 0.8193, -2.236], ["C", 0.1467, 0.1807, 2.236], ["C", 0.3533, 0.6807, 2.236], ["C", 0.7078, 0.6164, 3.204], ["C", 0.7922, 0.1164, 3.204], ["C", 0.2227, 0.2589, 3.44], ["C", 0.2773, 0.7589, 3.44], ["C", 0.6363, 0.684, 4.427], ["C", 0.8637, 0.184, 4.427], ["C", 0.0822, 0.2601, 4.55], ["C", 0.4178, 0.7601, 4.55], ["N", 0.0714, 0.8827, -2.119], ["N", 0.4286, 0.3827, -2.119], ["N", 0.5714, 0.6173, 2.119], ["N", 0.9286, 0.1173, 2.119], ["H", 0.6398, 0.1823, -5.49], ["H", 0.8602, 0.6823, -5.49], ["H", 0.6061, 0.6842, -3.495], ["H", 0.8939, 0.1842, -3.495], ["H", 0.1213, 0.439, -3.063], ["H", 0.3787, 0.9391, -3.063], ["H", 0.6213, 0.061, 3.063], ["H", 0.8787, 0.561, 3.063], ["H", 0.1061, 0.8158, 3.495], ["H", 0.3939, 0.3158, 3.495], ["H", 0.1398, 0.3177, 5.49], ["H", 0.3602, 0.8177, 5.49], ["S", 0.6668, 0.8402, -0.874], ["S", 0.8332, 0.3402, -0.874], ["S", 0.1668, 0.6598, 0.874], ["S", 0.3332, 0.1598, 0.874], ["Cl", 0.1795, 0.3216, -5.783], ["Cl", 0.3205, 0.8216, -5.783], ["Cl", 0.6795, 0.1784, 5.783], ["Cl", 0.8205, 0.6784, 5.783]], "relaxed_in": "r²SCAN+rVV10"}, "bulk_crystal": {"cell": {"a": 13.53, "b": 5.855, "c": 7.227, "beta": 98.77}, "sites": [["Cu", "4e", 0.0241, 0.1957, 0.0789], ["C", "4e", 0.167, 0.6451, 0.7302], ["C", "4e", 0.2385, 0.2098, 0.1889], ["C", "4e", 0.2567, 0.7192, 0.8364], ["C", "4e", 0.3296, 0.1399, 0.2854], ["C", "4e", 0.3392, 0.5777, 0.8643], ["N", "4e", 0.158, 0.0722, 0.1641], ["H", "4e", 0.2277, 0.1199, 0.6308], ["H", "4e", 0.261, 0.6102, 0.3945], ["H", "4e", 0.4092, 0.634, 0.9442], ["S", "4e", 0.0658, 0.6677, 0.1784], ["Cl", "4e", 0.4297, 0.1718, 0.8126]], "relaxed_in": "r²SCAN+rVV10", "starting_structure": "a measured one from the Crystallography Open Database"}}, "ground_state": {"method": "r²SCAN+rVV10", "program": "dft", "energy_above_hull_meV_per_atom": 314, "magnetic_order": "none"}, "notes_on_the_results": {"notes": ["The layer's gap comes out indirect, with its valence top at Γ and its conduction bottom at S, but by under 0.1 eV, too little for the method to settle.", "In HSE06, by the DFT code, at the same positions and without spin–orbit coupling, the layer's gap is 2.31 eV, direct or nearly so. The crystal's gap in HSE06 is 2.26 eV."]}, "run_times": {"this_property": ["r²SCAN+rVV10 single point, 8 runs (48 atoms): from 13 s (32 k-points) to 17 s (16 k-points, cell with vacuum) on 16 vCPUs (AMD EPYC), summing to 1.9 min.", "r²SCAN+rVV10 relaxation in a fixed cell, 6 runs (48 atoms): from 22 s (16 k-points, cell with vacuum, 4 steps) to 42 s (16 k-points, cell with vacuum, 6 steps) on 16 vCPUs (AMD EPYC), summing to 3.1 min.", "r²SCAN+rVV10 single point with band energies, 2 runs (48 atoms, 16 k-points, cell with vacuum): 28 s (bands at 30 k-points) and 39 s (bands at 36 k-points) on 16 vCPUs (AMD EPYC).", "HSE06 single point with band energies, 2 runs (48 atoms, bands at 3 k-points): 38 s (9 k-points, cell with vacuum) and 44 s (32 k-points) on 32 vCPUs (AMD EPYC).", "Together these used 2.4 vCPU-hours."]}}